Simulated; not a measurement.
{"formula": "Dy2Se3", "space_group": "Pnma", "property": "infrared spectrum", "method": {"name": "r²SCAN, from the harmonic vibrations at Γ and the Born charges", "program": "our DFT code", "known_error": "In our tests of r²SCAN on 200 measured infrared and Raman lines of 41 crystals, half of the frequencies were within 1.6% and nine in ten within 7%, soft ones worst, but no intensity was compared with a measurement; none of those tests used our PAW files with 4f in the core."}, "notes": ["By symmetry, the optical modes are 10Ag + 5B1g + 10B2g + 5B3g, seen in Raman spectra alone; 9B1u + 4B2u + 9B3u, seen in infrared spectra alone; and 5Au, seen in neither.", "Only a few kinds of bond are examined in naming a mode's motion, so it may also stretch others.", "The lines are at their harmonic, transverse frequencies. Stability away from Γ wasn't calculated. Intensities are areas, averaged over directions and for a mole of the formula as it's written. A relative one has the largest as 100, and is null where symmetry forbids the line. Brackets give the direction of the field that is absorbed. Only the main shares of the kinetic energy are given.", "The remaining notes are on the crystal's structure and ground state.", "A real form can lie above another if it is made at high pressure or temperature. DFT can also misrank two forms, as r²SCAN puts rutile above anatase, and hcp Co above bcc.", "Dy is calculated as trivalent, with its 4f electrons held in the core, so their moment and levels are left out. Its PAW file is pslibrary's, regenerated with an added f projector that was set by agreement with VASP."], "caution": "Some of these results are doubtful; see the notes after them.", "structure": {"cell": {"a": 11.095, "b": 4.008, "c": 10.974}, "sites": [["Dy", "4c", 0.0128, 0.25, 0.1871], ["Dy", "4c", 0.1931, 0.25, 0.5022], ["Se", "4c", 0.1186, 0.25, 0.944], ["Se", "4c", 0.2741, 0.25, 0.1947], ["Se", "4c", 0.4546, 0.25, 0.8738]], "relaxed_in": "r²SCAN", "starting_structure": "a calculated one from the Materials Project"}, "values": {"infrared_active_lines": 22, "strongest_line_cm-1": 142, "its_intensity_km_per_mol": 341, "total_intensity_km_per_mol": 1333, "highest_polar_longitudinal_frequency_cm-1": 211, "lines": [{"frequency_cm-1": 41, "symmetry": "B2g", "relative_intensity": null, "raman_active": true, "kinetic_energy": "Dy 74%, Se 26%"}, {"frequency_cm-1": 52, "symmetry": "B3u (∥ a)", "relative_intensity": 1, "raman_active": false, "kinetic_energy": "Dy 64%, Se 36%"}, {"frequency_cm-1": 53, "symmetry": "Au", "relative_intensity": null, "raman_active": false, "kinetic_energy": "Dy 63%, Se 37%"}, {"frequency_cm-1": 62, "symmetry": "Ag", "relative_intensity": null, "raman_active": true, "kinetic_energy": "Dy 78%, Se 22%"}, {"frequency_cm-1": 63, "symmetry": "B1g", "relative_intensity": null, "raman_active": true, "kinetic_energy": "Dy 78%, Se 22%"}, {"frequency_cm-1": 66, "symmetry": "B1u (∥ c)", "relative_intensity": 0, "raman_active": false, "kinetic_energy": "Dy 69%, Se 31%"}, {"frequency_cm-1": 66, "symmetry": "Au", "relative_intensity": null, "raman_active": false, "kinetic_energy": "Dy 77%, Se 23%"}, {"frequency_cm-1": 67, "symmetry": "B3g", "relative_intensity": null, "raman_active": true, "kinetic_energy": "Dy 72%, Se 28%"}, {"frequency_cm-1": 69, "symmetry": "Ag", "relative_intensity": null, "raman_active": true, "kinetic_energy": "Dy 80%, Se 20%"}, {"frequency_cm-1": 73, "symmetry": "B3g", "relative_intensity": null, "raman_active": true, "kinetic_energy": "Dy 84%, Se 16%"}, {"frequency_cm-1": 74, "symmetry": "B1g", "relative_intensity": null, "raman_active": true, "kinetic_energy": "Dy 70%, Se 30%"}, {"frequency_cm-1": 79, "symmetry": "Ag", "relative_intensity": null, "raman_active": true, "kinetic_energy": "Dy 79%, Se 21%"}, {"frequency_cm-1": 82, "symmetry": "B2u (∥ b)", "relative_intensity": 0, "raman_active": false, "kinetic_energy": "Dy 85%"}, {"frequency_cm-1": 88, "symmetry": "B3u (∥ a)", "relative_intensity": 0, "raman_active": false, "kinetic_energy": "Dy 64%, Se 36%"}, {"frequency_cm-1": 98, "symmetry": "B3u (∥ a)", "relative_intensity": 1, "raman_active": false, "kinetic_energy": "Dy 52%, Se 48%"}, {"frequency_cm-1": 103, "symmetry": "B2g", "relative_intensity": null, "raman_active": true, "kinetic_energy": "Dy 78%, Se 22%"}, {"frequency_cm-1": 106, "symmetry": "B2g", "relative_intensity": null, "raman_active": true, "kinetic_energy": "Dy 80%, Se 20%"}, {"frequency_cm-1": 106, "symmetry": "B1u (∥ c)", "relative_intensity": 15, "raman_active": false, "kinetic_energy": "Dy 70%, Se 30%"}, {"frequency_cm-1": 107, "symmetry": "Au", "relative_intensity": null, "raman_active": false, "kinetic_energy": "Se 82%, Dy 18%"}, {"frequency_cm-1": 111, "symmetry": "B1u (∥ c)", "relative_intensity": 3, "raman_active": false, "kinetic_energy": "Dy 69%, Se 31%"}, {"frequency_cm-1": 112, "symmetry": "B1g", "relative_intensity": null, "raman_active": true, "kinetic_energy": "Se 68%, Dy 32%"}, {"frequency_cm-1": 114, "symmetry": "Ag", "relative_intensity": null, "raman_active": true, "kinetic_energy": "Se 79%, Dy 21%"}, {"frequency_cm-1": 117, "symmetry": "B2u (∥ b)", "relative_intensity": 31, "raman_active": false, "kinetic_energy": "Se 74%, Dy 26%"}, {"frequency_cm-1": 117, "symmetry": "B3g", "relative_intensity": null, "raman_active": true, "kinetic_energy": "Se 79%, Dy 21%"}, {"frequency_cm-1": 118, "symmetry": "B2g", "relative_intensity": null, "raman_active": true, "kinetic_energy": "Dy 71%, Se 29%"}, {"frequency_cm-1": 122, "symmetry": "B1u (∥ c)", "relative_intensity": 30, "raman_active": false, "kinetic_energy": "Se 79%, Dy 21%"}, {"frequency_cm-1": 123, "symmetry": "B3u (∥ a)", "relative_intensity": 1, "raman_active": false, "kinetic_energy": "Se 57%, Dy 43%"}, {"frequency_cm-1": 124, "symmetry": "Ag", "relative_intensity": null, "raman_active": true, "kinetic_energy": "Se 78%, Dy 22%"}, {"frequency_cm-1": 135, "symmetry": "B1u (∥ c)", "relative_intensity": 43, "raman_active": false, "kinetic_energy": "Se 69%, Dy 31%"}, {"frequency_cm-1": 139, "symmetry": "B2u (∥ b)", "relative_intensity": 1, "raman_active": false, "kinetic_energy": "Se 99%", "motion": "stretches Dy–Se"}, {"frequency_cm-1": 140, "symmetry": "B2g", "relative_intensity": null, "raman_active": true, "kinetic_energy": "Se 94%"}, {"frequency_cm-1": 142, "symmetry": "B3u (∥ a)", "relative_intensity": 100, "raman_active": false, "kinetic_energy": "Se 58%, Dy 42%", "motion": "stretches Dy–Se"}, {"frequency_cm-1": 147, "symmetry": "Ag", "relative_intensity": null, "raman_active": true, "kinetic_energy": "Dy 71%, Se 29%"}, {"frequency_cm-1": 147, "symmetry": "Au", "relative_intensity": null, "raman_active": false, "kinetic_energy": "Se 81%, Dy 19%", "motion": "stretches Dy–Se"}, {"frequency_cm-1": 149, "symmetry": "B2g", "relative_intensity": null, "raman_active": true, "kinetic_energy": "Se 75%, Dy 25%"}, {"frequency_cm-1": 151, "symmetry": "B1u (∥ c)", "relative_intensity": 13, "raman_active": false, "kinetic_energy": "Se 74%, Dy 26%", "motion": "stretches Dy–Se"}, {"frequency_cm-1": 152, "symmetry": "B3u (∥ a)", "relative_intensity": 21, "raman_active": false, "kinetic_energy": "Se 68%, Dy 32%", "motion": "stretches Dy–Se"}, {"frequency_cm-1": 152, "symmetry": "Au", "relative_intensity": null, "raman_active": false, "kinetic_energy": "Se 77%, Dy 23%", "motion": "stretches Dy–Se"}, {"frequency_cm-1": 154, "symmetry": "B2u (∥ b)", "relative_intensity": 98, "raman_active": false, "kinetic_energy": "Se 70%, Dy 30%", "motion": "stretches Dy–Se"}, {"frequency_cm-1": 154, "symmetry": "B1g", "relative_intensity": null, "raman_active": true, "kinetic_energy": "Se 98%", "motion": "stretches Dy–Se"}, {"frequency_cm-1": 155, "symmetry": "B2g", "relative_intensity": null, "raman_active": true, "kinetic_energy": "Se 82%, Dy 18%"}, {"frequency_cm-1": 155, "symmetry": "Ag", "relative_intensity": null, "raman_active": true, "kinetic_energy": "Se 90%", "motion": "stretches Dy–Se"}, {"frequency_cm-1": 156, "symmetry": "B3g", "relative_intensity": null, "raman_active": true, "kinetic_energy": "Se 90%", "motion": "stretches Dy–Se"}, {"frequency_cm-1": 157, "symmetry": "B1u (∥ c)", "relative_intensity": 12, "raman_active": false, "kinetic_energy": "Se 78%, Dy 22%"}, {"frequency_cm-1": 160, "symmetry": "B3g", "relative_intensity": null, "raman_active": true, "kinetic_energy": "Se 86%", "motion": "stretches Dy–Se"}, {"frequency_cm-1": 163, "symmetry": "B1g", "relative_intensity": null, "raman_active": true, "kinetic_energy": "Se 82%, Dy 18%", "motion": "stretches Dy–Se"}, {"frequency_cm-1": 170, "symmetry": "Ag", "relative_intensity": null, "raman_active": true, "kinetic_energy": "Se 88%", "motion": "stretches Dy–Se"}, {"frequency_cm-1": 172, "symmetry": "B2g", "relative_intensity": null, "raman_active": true, "kinetic_energy": "Se 87%"}, {"frequency_cm-1": 175, "symmetry": "B3u (∥ a)", "relative_intensity": 0, "raman_active": false, "kinetic_energy": "Se 88%", "motion": "stretches Dy–Se"}, {"frequency_cm-1": 178, "symmetry": "Ag", "relative_intensity": null, "raman_active": true, "kinetic_energy": "Se 77%, Dy 23%", "motion": "stretches Dy–Se"}, {"frequency_cm-1": 185, "symmetry": "B3u (∥ a)", "relative_intensity": 3, "raman_active": false, "kinetic_energy": "Se 76%, Dy 24%", "motion": "stretches Dy–Se"}, {"frequency_cm-1": 188, "symmetry": "B1u (∥ c)", "relative_intensity": 14, "raman_active": false, "kinetic_energy": "Se 71%, Dy 29%", "motion": "stretches Dy–Se"}, {"frequency_cm-1": 194, "symmetry": "B2g", "relative_intensity": null, "raman_active": true, "kinetic_energy": "Se 83%, Dy 17%", "motion": "stretches Dy–Se"}, {"frequency_cm-1": 197, "symmetry": "B3u (∥ a)", "relative_intensity": 3, "raman_active": false, "kinetic_energy": "Se 90%", "motion": "stretches Dy–Se"}, {"frequency_cm-1": 204, "symmetry": "Ag", "relative_intensity": null, "raman_active": true, "kinetic_energy": "Se 95%", "motion": "stretches Dy–Se"}, {"frequency_cm-1": 208, "symmetry": "B2g", "relative_intensity": null, "raman_active": true, "kinetic_energy": "Se 82%, Dy 18%", "motion": "stretches Dy–Se"}, {"frequency_cm-1": 208, "symmetry": "B1u (∥ c)", "relative_intensity": 0, "raman_active": false, "kinetic_energy": "Se 96%", "motion": "stretches Dy–Se"}]}, "ground_state": {"method": "r²SCAN", "program": "our DFT code", "energy_above_hull_meV_per_atom": 25, "magnetic_order_without_4f_moments": "none"}, "notes_on_the_results": {"notes": ["The second strongest line, at 154 cm⁻¹, is 98% as strong as the strongest, so a small error could make them change places.", "The Born charges, as means over directions and each element's atoms, are 3.91 for Dy and −2.61 for Se. A line's dipole needn't follow from the mean Born charges, since their principal values run from −3.14 to −1.87 for Se.", "The remaining notes are on the crystal's structure and ground state.", "The crystal lies 25 meV per atom above another structure of this formula, one built by analogy with a form of Y₂Se₃, in space group Fddd.", "At its size, the gap in r²SCAN is typically 20 to 40% too narrow, by our tests, and can be under half the real one."]}, "run_times": {"this_property": ["Our DFT code, r²SCAN DFPT Γ-point phonons, permittivity and Born charges with their ground state (20 atoms, 90 k-points, 432-point k-mesh for the field's response in a reduced basis): 91 min on 16 vCPUs (Intel Xeon)."]}}